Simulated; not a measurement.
{"formula": "Na4In3RuO8", "space_group": "R-3m", "property": "effective masses", "method": {"name": "r²SCAN without spin–orbit coupling or phonons, as the bare bands' conductivity masses, averaged over each edge's carriers at 300 K", "program": "The DFT code and BoltzTraP2 26.3.1", "known_error": "We have no test on magnets or on bands as narrow as its holes', whose masses depend strongly on the functional, and whose real carriers often hop as small polarons."}, "notes": ["A carrier's mass is the harmonic mean over directions.", "The distance to the next band is the least at one k-point, among the states within 0.1 eV of the edge.", "A density-of-states mass is that of one band with both spins which would hold as many carriers.", "Spin–orbit coupling on its heavy atoms can change the masses markedly.", "The moments are held in their order, which a real crystal may have lost at 300 K. Another order, even of nearly the same energy, can halve or double a heavy mass.", "The calculated cell is nearly 4 copies of a smaller one. That folds the bands, so the next band can be the same one, brought from another wavevector.", "The remaining notes are on the crystal's structure and ground state.", "r²SCAN can choose the wrong magnetic order, or give one to a crystal that really has none."], "caution": "Some of these results are doubtful; see the notes after them.", "structure": {"cell": {"a": 6.426, "c": 16.119}, "sites": [["Na", "3a", 0, 0, 0], ["Na", "9e", 0.5, 0, 0], ["In", "9d", 0.5, 0, 0.5], ["Ru", "3b", 0, 0, 0.5], ["O", "6c", 0, 0, 0.2391], ["O", "18h", 0.1615, 0.8385, 0.5699]], "relaxed_in": "r²SCAN", "starting_structure": "a calculated one from the Alexandria database"}, "values": {"electron_mass_mₑ": 0.81, "electron_masses_by_direction_mₑ": {"in the ab plane": 0.63, "along c": 1.9}, "electron_density_of_states_mass_mₑ": 0.5, "effective_density_of_conduction_states_at_300_K_per_cm3": 9e+18, "distance_to_the_next_conduction_band_of_its_spin_eV": 0.86, "distance_to_the_conduction_bottom_of_the_other_spin_eV": 0.58, "hole_mass_mₑ": 4.7, "hole_masses_by_direction_mₑ": {"in the ab plane": 3.3, "along c": 29}, "hole_density_of_states_mass_mₑ": 6.2, "effective_density_of_valence_states_at_300_K_per_cm3": 3.9e+20, "distance_to_the_next_valence_band_of_its_spin_eV": 0.1, "distance_to_the_valence_top_of_the_other_spin_eV": 0.39}, "ground_state": {"method": "r²SCAN", "program": "dft", "energy_above_hull_meV_per_atom": 37, "magnetic_order": "ferromagnetic", "kind_of_order_is_decided_in_this_method": false}, "notes_on_the_results": {"notes": ["The gap of these bands, 0.36 eV, is well under HSE06's, 1.80, but HSE06 can overstate the gaps of such compounds, so either may be the nearer.", "The real crystal may be a metal, without these band edges.", "The remaining notes are on the crystal's structure and ground state.", "The magnetic order is undecided, since the lowest states are too close to rank with confidence.", "The gap depends on the order: in r²SCAN and on the same k-points, another state, with opposed spins and no net moment, has a gap that is 0.24 eV wider.", "Without a U, the gap in r²SCAN of a compound with moments on an open d shell can be several times too narrow.", "The ground state leaves out spin–orbit coupling, which is strong on Ru, and can change or remove the moments, and with them the order and any gap."]}, "run_times": {"this_property": ["r²SCAN single point with band energies, 5 runs (16 atoms, 6×6×6 k-mesh, spin-polarised): from 13 s (bands at 41 k-points) to 37 s (bands at 320 k-points) on 16 vCPUs (Intel Xeon), summing to 2.2 min.", "BoltzTraP2, band interpolation and Boltzmann transport (16 atoms, 4 bands, 257 irreducible k-points): 6 s on 4 vCPUs (Intel Xeon).", "Together these used 35 vCPU-minutes."]}}